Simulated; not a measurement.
{"formula": "ZnSnAs2", "space_group": "I-42d", "property": "lattice thermal conductivity", "of": {"temperature_K": 300}, "method": {"name": "the phonons' Boltzmann equation with three-phonon, four-phonon and isotope scattering, and wave-like tunnelling between branches, on forces from r²SCAN+rVV10", "program": "The DFT code, phono3py 4.13 and FourPhonon 1.3, with our own scripts for the force constants", "known_error": "In our test of r²SCAN near 300 K on 44 crystals that are bonded in three dimensions, it lay typically 13% above single crystals' measured values and 50% above polycrystals', and one in ten was off by a factor of 2."}, "notes": ["The crystal is taken as perfectly ordered, and any mixing of its elements on one kind of site, as in a solid solution, would usually lower the conductivity, and greatly if their masses differ widely.", "The conductivity is a mean over directions, for the perfect lattice as it is at 0 K, whether or not that survives to this temperature.", "The strongest bonds set the cubic forces' share, which says little of a loosely held atom.", "The carriers' medians are weighted by the heat that each mode carries, and that of the free path needn't be the product of the other two. These medians follow whichever modes still carry the heat, so more scattering can raise them.", "Branches are counted from the lowest at each wavevector.", "The phonons' mesh has 1,210 wavevectors, and a listed mode's share of the heat is that of all its equivalent wavevectors together. The modes nearest Γ also stand for the longer waves that the mesh misses, so their shares, and those of the lowest frequencies, depend on the mesh.", "Tunnelling between branches is in the conductivity, and is left out of the shares of the heat and of the medians. Tunnelling isn't calculated again for any figure in grains, with one isotope or without four-phonon scattering.", "The grains' walls are taken to scatter every phonon.", "Wavevectors q are in the reciprocal axes of the conventional cell.", "The values leave out spin–orbit coupling.", "The remaining notes are on the crystal's structure and ground state.", "The ground state's two gaps alone don't show whether spin–orbit coupling has inverted the bands."], "caution": "Some of these results are doubtful; see the notes after them.", "structure": {"cell": {"a": 5.84, "c": 11.715}, "sites": [["Zn", "4a", 0, 0, 0], ["Sn", "4b", 0, 0, 0.5], ["As", "8d", 0.2262, 0.25, 0.125]], "relaxed_in": "r²SCAN+rVV10", "starting_structure": "a measured one from the Crystallography Open Database"}, "values": {"conductivity_W_per_m_K": 18, "conductivity_by_axis_W_per_m_K": {"a": 18, "b": 18, "c": 18}, "isotopically_pure_conductivity_W_per_m_K": 18, "conductivity_in_100_nm_grains_W_per_m_K": 6.6, "lattice_thermal_diffusivity_mm2_per_s": 11, "isochoric_heat_capacity_MJ_per_m3_K": 1.57, "heat_carriers": {"median_free_path_nm": 240, "median_speed_km_per_s": 2.3, "median_lifetime_ps": 99, "percent_of_heat_capacity_that_carries_half_the_heat": 1.0}, "frequency_below_which_heat_is_carried_cm-1": {"50%": 40, "90%": 98}, "percent_of_heat_by_frequency_cm-1": {"0 to 20": 10, "20 to 40": 39, "40 to 60": 30, "60 to 80": 7, "80 to 100": 6, "100 to 120": 4, "over 120": 5}, "percent_of_heat_by_branch": {"1": 29, "2": 26, "3": 24, "4": 2, "5": 1, "6": 2, "7 to 24": 16}, "modes_that_carry_the_most_heat": [{"branch": 3, "at": "q = (1/11, 0, 0)", "equivalent_wavevectors": 4, "frequency_cm-1": 21, "speed_km_per_s": 4.1, "lifetime_ps": 390, "percent_of_heat": 4.5}, {"branch": 3, "at": "q = (1/11, 0, 1/5)", "equivalent_wavevectors": 8, "frequency_cm-1": 35, "speed_km_per_s": 4.4, "lifetime_ps": 170, "percent_of_heat": 4.1}, {"branch": 1, "at": "q = (1/11, 0, 1/5)", "equivalent_wavevectors": 8, "frequency_cm-1": 15, "speed_km_per_s": 2.0, "lifetime_ps": 500, "percent_of_heat": 2.4}, {"branch": 3, "at": "q = (0, 0, 1/5)", "equivalent_wavevectors": 2, "frequency_cm-1": 24, "speed_km_per_s": 4.2, "lifetime_ps": 340, "percent_of_heat": 2.4}, {"branch": 3, "at": "q = (1/11, 1/11, 1/5)", "equivalent_wavevectors": 8, "frequency_cm-1": 44, "speed_km_per_s": 4.6, "lifetime_ps": 100, "percent_of_heat": 2.4}, {"branch": 3, "at": "q = (1/11, 1/11, 0)", "equivalent_wavevectors": 4, "frequency_cm-1": 34, "speed_km_per_s": 4.4, "lifetime_ps": 180, "percent_of_heat": 2.2}, {"branch": 1, "at": "q = (1/11, 0, 0)", "equivalent_wavevectors": 4, "frequency_cm-1": 14, "speed_km_per_s": 2.7, "lifetime_ps": 420, "percent_of_heat": 2.1}, {"branch": 2, "at": "q = (1/11, 0, 1/5)", "equivalent_wavevectors": 8, "frequency_cm-1": 22, "speed_km_per_s": 2.7, "lifetime_ps": 220, "percent_of_heat": 2.1}], "heat_capacity_weighted_anharmonic_linewidth_percent_of_frequency": 1.1, "cubic_forces_at_classical_thermal_displacements_percent_of_harmonic": 18, "four_phonon_percent_of_heat_carrying_phonons_scattering": 12, "tunnelling_percent_of_conductivity": 1}, "measured": ["Measured: thermal conductivity 15 W/(m K) (chalcopyrite, 300 K).", "Measured: thermal conductivity 7.4 W/(m K) (298 K)."], "ground_state": {"method": "r²SCAN+rVV10", "program": "dft", "energy_above_hull_meV_per_atom": 0, "magnetic_order": "none"}, "notes_on_the_results": {"notes": ["The force constants were fitted to the forces in 140 randomly displaced supercells, without the long-range forces of Born charges, which couldn't be calculated.", "The conductivity would be 14% higher without four-phonon scattering, and 1% lower in the relaxation-time approximation.", "Our own correction for the longest sound waves, which phono3py's mesh samples poorly, gives 12% of the conductivity.", "A separate calculation of its harmonic spectrum, by frozen waves, found no imaginary mode at its own wavevectors.", "The remaining notes are on the crystal's structure and ground state.", "In r²SCAN+rVV10, a gap as narrow as this crystal's is often half the real one, or less."]}, "run_times": {"this_property": ["Drawing of randomly displaced supercells: 1 s on 4 vCPUs (Intel Xeon).", "r²SCAN+rVV10 single point, 116 runs: from 14 s (24 atoms, 18 k-points) to 1.7 min (40 atoms, 12 k-points) on 16 vCPUs, summing to 51 min.", "r²SCAN+rVV10 single point, 28 runs (24 atoms): from 36 s to 1.7 min (both of those: 12 k-points) on 4 vCPUs, summing to 36 min.", "r²SCAN DFPT permittivity and Born charges with their ground state, 2 runs (8 atoms): 29 min (200 k-points, 7,488-point k-mesh for the field's response in a reduced basis) and 57 min (800 k-points, 13,600-point k-mesh for the field's response in a reduced basis) on 32 vCPUs (AMD EPYC).", "phono3py and FourPhonon, phonon Boltzmann transport with three-phonon scattering and randomly sampled four-phonon processes, after a fit of force constants to given forces (8 atoms, 1,210 three-phonon q-points): 3.0 min on 16 vCPUs (AMD EPYC).", "Together these used 63 vCPU-hours."]}}